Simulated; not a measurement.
{"formula": "Ca2TiMoO6", "space_group": "P-1", "property": "electronic permittivity and Born charges", "method": {"name": "HSE06 perturbation theory, with the ions held, on the structure from r²SCAN+U (U = 1.4 eV on Ti and 2.7 eV on Mo), in its magnetic order", "program": "dft", "known_error": "In our tests of HSE06 on 15 magnetic insulators, beside four in which it gave no value or didn't finish, the electronic permittivity was typically 6% from the measured one, and no crystal's mean error was much over 10%, except in two compounds of Eu, whose values were 20 and 51% too high, but no tested crystal had a moment on a 4d or 5d metal."}, "notes": ["The indices and the reflectance, at normal incidence, hold well below the gap and above the vibrations, and the polarisability is by Clausius and Mossotti's relation. A single permittivity is a mean over directions, and the single index and the reflectance follow from the mean electronic permittivity. The principal indices are listed lowest first, and the birefringence is their spread.", "Tensors have x along a and y in the plane of a and b, and a Born tensor is that of the atom at its site's listed position, with a row for each direction of the field. An element's sites are numbered in the structure's order.", "The structure's stability wasn't tested in HSE06.", "The remaining notes are on the crystal's structure and ground state.", "The gap in r²SCAN+U may be too narrow, but a U on Mo or W can also open a gap in a crystal that is really a metal.", "r²SCAN+U can choose the wrong magnetic order, or give one to a crystal that really has none.", "With a U, an order of the d orbitals can distort a crystal far more than it really does."], "caution": "Some of these results are doubtful; see the notes after them.", "structure": {"cell": {"a": 5.421, "b": 5.573, "c": 7.673, "alpha": 89.89, "beta": 89.73, "gamma": 89.98}, "sites": [["Ca", "2i", 0.0143, 0.5529, 0.251], ["Ca", "2i", 0.4884, 0.0449, 0.249], ["Ti", "1a", 0, 0, 0], ["Ti", "1b", 0, 0, 0.5], ["Mo", "1e", 0.5, 0.5, 0], ["Mo", "1h", 0.5, 0.5, 0.5], ["O", "2i", 0.0863, 0.0255, 0.7496], ["O", "2i", 0.1958, 0.285, 0.4516], ["O", "2i", 0.2018, 0.2928, 0.0446], ["O", "2i", 0.2873, 0.8026, 0.0458], ["O", "2i", 0.2937, 0.7947, 0.4545], ["O", "2i", 0.4135, 0.5241, 0.7501]], "relaxed_in": "r²SCAN+U (U = 1.4 eV on Ti and 2.7 eV on Mo)", "starting_structure": "a calculated one from the Open Quantum Materials Database"}, "values": {"electronic_permittivity": 6.6, "refractive_index": 2.57, "principal_refractive_indices": [2.37, 2.404, 2.9], "birefringence": 0.53, "reflectance_below_the_gap": 0.193, "electronic_polarisability_Å3_per_formula_unit": 18.0, "electronic_permittivity_tensor": [[5.62, -0.02, 0.02], [-0.02, 5.78, 0.05], [0.02, 0.05, 8.41]], "born_charges_e": [{"site": "Ca1", "mean": 2.46, "tensor": [[2.51, -0.13, 0.01], [-0.19, 2.45, -0.04], [-0.04, -0.04, 2.43]]}, {"site": "Ca2", "mean": 2.43, "tensor": [[2.45, 0.14, 0], [0.19, 2.43, -0.03], [0.03, 0.11, 2.43]]}, {"site": "Ti1", "mean": 6.75, "tensor": [[6.91, 0.68, 1.07], [-0.86, 6.89, -0.2], [-0.61, -0.26, 6.44]]}, {"site": "Ti2", "mean": 6.76, "tensor": [[6.74, 0.9, -1.0], [-0.54, 7.16, -0.08], [0.67, 0.26, 6.38]]}, {"site": "Mo1", "mean": 5.68, "tensor": [[5.4, 0.51, -0.26], [0.94, 4.93, -0.31], [1.05, 0.74, 6.71]]}, {"site": "Mo2", "mean": 5.58, "tensor": [[4.82, -1.02, 0.33], [-0.52, 5.45, -0.24], [-0.53, 1.27, 6.46]]}, {"site": "O1", "mean": -3.0, "tensor": [[-2.08, -0.02, -0.03], [0.18, -1.87, -0.06], [-0.02, -0.04, -5.05]]}, {"site": "O2", "mean": -2.74, "tensor": [[-3.11, -1.74, 0.26], [-1.44, -3.57, 0.31], [-0.14, 0.1, -1.54]]}, {"site": "O3", "mean": -2.96, "tensor": [[-3.3, -1.82, -0.08], [-1.65, -3.46, -0.07], [-0.14, -0.06, -2.11]]}, {"site": "O4", "mean": -2.73, "tensor": [[-3.41, 1.36, -0.25], [1.71, -3.23, 0.11], [0.05, -0.11, -1.56]]}, {"site": "O5", "mean": -2.97, "tensor": [[-3.31, 1.64, 0.02], [1.79, -3.49, 0.12], [0.08, 0.09, -2.1]]}, {"site": "O6", "mean": -2.88, "tensor": [[-1.69, 0.03, 0.01], [-0.09, -1.46, 0.07], [-0.11, -1.06, -5.49]]}]}, "ground_state": {"method": "r²SCAN+U", "program": "dft", "energy_above_hull_meV_per_atom": 5, "magnetic_order": "antiferromagnetic"}, "notes_on_the_results": {"notes": ["Where the gap without exact exchange is narrow or closed, as it is here, HSE06's electronic permittivity can be far off.", "The remaining notes are on the crystal's structure and ground state.", "The crystal's structure is within 0.1 Å of space group P2_1/m.", "The crystal's relaxation began in space group P2_1/m with 20 atoms in the primitive cell, and didn't keep that symmetry."]}, "run_times": {"this_property": ["HSE06 single point (40 atoms, 16 k-points, spin-polarised): 22 min on 16 vCPUs (Intel Xeon).", "HSE06 DFPT permittivity and Born charges with their ground state (40 atoms, 16 k-points, further k-points of its own for the field's response, spin-polarised): 4.6 h on 32 vCPUs (Intel Xeon).", "Together these used 151 vCPU-hours."]}}